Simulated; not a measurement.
{"formula": "FeCo4Zn", "space_group": "Cmmm", "property": "orbital make-up of the electronic states", "method": {"name": "r²SCAN, with Löwdin's projections of the states", "program": "our DFT code", "known_error": "In our tests on 61 crystals, our DFT code and VASP agreed within 0.05 eV on a centre and 1 point on a share nine times in ten, but another choice of orbitals often changes a share by 10 to 60% of itself, and typically moves a centre by 0.1 eV, or by 0.3 for an early metal's d and 0.7 for a metal's p."}, "notes": ["Our DFT code projects the states on free atoms' orbitals, made orthogonal by Löwdin's method, and our own script averages over energy, so counts and shares are approximate.", "A shell's centre is the mean energy of the middle 80% of its filled states, over all its element's atoms, and its marks are the means around their 10% and 90% points. Its count includes its share of the bonds, so a formally empty shell has one too.", "In our tests against measurement (in arXiv:1505.05245 and arXiv:2007.11150), r²SCAN put the d states of Zn and Cd 1.6 to 3.2 eV too high.", "Energies are from the Fermi level, and states are counted down to −12 eV, or −17 for Zn 3d. A shell may have gaps between its marks, so its centre is a mean and needn't be a level. Weight in a distant band can pull a mark far out, and the centre too.", "Densities of states are of both spins, and are converged to about 5%, except beside narrow peaks and in dips. Those at the Fermi level are averaged over about 0.1 eV, so beside a steep edge they take in its tail.", "The rest of the states lies in shells that aren't named, such as most elements' outer s, or in no orbital, as between the atoms. Most metals' empty p shells aren't projected on, so their neighbours' counts and shares take in part of that weight.", "The remaining notes are on the crystal's structure and ground state.", "r²SCAN puts the magnetic metals Cr, Fe and Co too low in energy beside many of their compounds, so one that has been made can seem unstable, most of all where that element is among its competing phases.", "r²SCAN can give a metal moments that are too large, or that the real one lacks, and can choose the wrong order."], "caution": "The crystal's structure or ground state is in some doubt; see the notes after the results.", "structure": {"cell": {"a": 3.987, "b": 8.603, "c": 3.984}, "sites": [["Fe", "2a", 0, 0, 0], ["Co", "4i", 0, 0.3286, 0], ["Co", "4j", 0, 0.175, 0.5], ["Zn", "2c", 0.5, 0, 0.5]], "relaxed_in": "r²SCAN", "starting_structure": "a calculated one from the Alexandria database"}, "values": {"filled_shells": {"Fe 3d": {"electrons_per_atom": 6.7, "centre_eV": -3.19, "lower_mark_eV": -5.2, "upper_mark_eV": -1.4}, "Co 3d": {"electrons_per_atom": 7.8, "centre_eV": -2.96, "lower_mark_eV": -5.0, "upper_mark_eV": -1.2}, "Zn 3d": {"electrons_per_atom": 10.0, "centre_eV": -7.55, "lower_mark_eV": -7.7, "upper_mark_eV": -6.8}}, "states_at_the_fermi_level_per_eV_per_atom": 0.7, "mean_states_per_eV_per_atom_in_ranges_from_the_fermi_level": {"−1.5 to 0 eV": 0.62, "−0.3 to 0 eV": 0.64, "0 to 0.3 eV": 0.74, "0 to 1.5 eV": 1.02}, "shares_at_the_fermi_level_percent": {"Co 3d": 77, "Fe 3d": 6, "Zn 3d": 1, "the rest": 16}, "states_at_the_fermi_level_per_eV_per_atom_of_its_element": {"Fe 3d": 0.26, "Co 3d": 0.81, "Zn 3d": 0.025}}, "ground_state": {"method": "r²SCAN", "program": "our DFT code", "energy_above_hull_meV_per_atom": 41, "magnetic_order": "ferromagnetic"}, "notes_on_the_results": {"notes": ["Within 1.5 eV of the Fermi level the density of states, per eV and atom and averaged over about 0.1 eV, is highest (1.69) at +1.15 eV. Within 1.5 eV of the Fermi level it is lowest (0.36) at −0.40 eV.", "The remaining notes are on the crystal's structure and ground state.", "The crystal's relaxation moved far from the starting structure."]}, "run_times": {"this_property": ["Our DFT code, r²SCAN single point with density of states (6 atoms, 900 k-points, 5,508-point k-mesh for the density of states, spin-polarised): 43 s on 16 vCPUs (AMD EPYC)."]}}